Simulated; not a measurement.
{"formula": "Zr5Ge3", "space_group": "P6_3/mcm", "property": "phonon spectrum", "method": {"name": "harmonic phonons by finite displacements in r²SCAN", "program": "The DFT code for the forces and phonopy 4.13 for the interpolation, with our own scripts for the force constants and sums", "known_error": "In our tests on crystals that r²SCAN makes metals without moments, the entropy at 298 K was typically 2% from the measured one and at worst 13% too low (13 crystals), the highest optical frequency at Γ, without any longitudinal shift, typically 4% and at worst 14% (14), and the zone's boundary wasn't tested."}, "notes": ["The force constants are from frozen waves at 4 distinct wavevectors, on a superlattice that is at least 11 Å across.", "The electrons are smeared by 0.15 eV, which weakens any anomaly that comes from the Fermi surface.", "The sums over the modes are given whether or not the crystal survives to each temperature, and leave out anharmonicity, thermal expansion and the electrons' part.", "The k-points can move a metal's low modes far: in our tests a denser mesh raised one by half in one metal, and made a large imaginary one real in another.", "An instability that the Fermi surface causes between the calculated wavevectors could be missed, as could a weak one to a uniform strain.", "The Debye temperature is that of a Debye spectrum with the same mean frequency, and can lie far from the usual one, which rests on the sound waves.", "The dispersion's lines are in the reciprocal axes of the conventional cell, and run from Γ up to the wave that doubles the primitive cell. A point with * is interpolated, which is least sure for the lowest branches, and can make a real mode imaginary."], "structure": {"cell": {"a": 8.085, "c": 5.613}, "sites": [["Zr", "4d", "1/3", "2/3", 0], ["Zr", "6g", 0.2541, 0, 0.25], ["Ge", "6g", 0.6126, 0, 0.25]], "relaxed_in": "r²SCAN", "starting_structure": "a calculated one from the Materials Project"}, "values": {"has_imaginary_modes": false, "highest_frequency_cm-1": 298, "optical_frequencies_at_gamma_cm-1": [95, 95, 113, 113, 117, 117, 127, 127, 128, 132, 137, 148, 148, 150, 152, 152, 152, 152, 165, 168, 168, 170, 170, 173, 178, 178, 183, 196, 196, 206, 210, 217, 217, 225, 225, 232, 232, 234, 240, 240, 246, 249, 249, 289, 298], "frequencies_at_zone_boundary_cm-1": {"M": [63, 68, 82, 89, 100, 102, 114, 115, 115, 119, 120, 126, 129, 136, 143, 144, 146, 148, 149, 152, 152, 160, 162, 174, 174, 175, 176, 178, 180, 181, 195, 197, 203, 208, 211, 216, 217, 218, 222, 224, 237, 240, 241, 252, 252, 257, 294, 295], "A": [91, 91, 91, 91, 119, 119, 126, 126, 126, 126, 131, 131, 131, 131, 132, 132, 147, 147, 147, 147, 147, 147, 152, 152, 172, 172, 172, 172, 199, 199, 200, 200, 200, 200, 201, 201, 217, 217, 236, 236, 236, 236, 245, 245, 245, 245, 258, 258], "L": [99, 99, 106, 106, 117, 117, 122, 122, 125, 125, 127, 127, 131, 131, 134, 134, 139, 139, 139, 139, 157, 157, 161, 161, 168, 168, 179, 179, 184, 184, 194, 194, 199, 199, 210, 210, 216, 216, 228, 228, 229, 229, 248, 248, 254, 254, 254, 254]}, "dispersion_cm-1": {"(ζ, 0, 0)": {"ζ = 0": [0, 0, 0, 95, 95, 113, 113, 117, 117, 127, 127, 128, 132, 137, 148, 148, 150, 152, 152, 152, 152, 165, 168, 168, 170, 170, 173, 178, 178, 183, 196, 196, 206, 210, 217, 217, 225, 225, 232, 232, 234, 240, 240, 246, 249, 249, 289, 298], "ζ = 1/4*": [38, 40, 69, 93, 98, 105, 106, 114, 119, 126, 126, 128, 132, 132, 142, 144, 145, 148, 151, 153, 164, 166, 167, 167, 168, 172, 173, 175, 183, 186, 195, 202, 204, 208, 214, 215, 217, 218, 228, 233, 237, 237, 240, 250, 251, 253, 292, 297], "ζ = 1/2": [63, 68, 82, 89, 100, 102, 114, 115, 115, 119, 120, 126, 129, 136, 143, 144, 146, 148, 149, 152, 152, 160, 162, 174, 174, 175, 176, 178, 180, 181, 195, 197, 203, 208, 211, 216, 217, 218, 222, 224, 237, 240, 241, 252, 252, 257, 294, 295]}, "(ζ, ζ, 0)": {"ζ = 0": [0, 0, 0, 95, 95, 113, 113, 117, 117, 127, 127, 128, 132, 137, 148, 148, 150, 152, 152, 152, 152, 165, 168, 168, 170, 170, 173, 178, 178, 183, 196, 196, 206, 210, 217, 217, 225, 225, 232, 232, 234, 240, 240, 246, 249, 249, 289, 298], "ζ = 1/3*": [76, 76, 85, 85, 90, 90, 114, 114, 117, 119, 119, 131, 140, 140, 144, 145, 152, 152, 153, 153, 155, 155, 157, 160, 172, 172, 174, 174, 175, 193, 194, 195, 209, 209, 212, 213, 213, 219, 221, 221, 239, 240, 240, 252, 252, 258, 295, 295], "ζ = 1/2": [63, 68, 82, 89, 100, 102, 114, 115, 115, 119, 120, 126, 129, 136, 143, 144, 146, 148, 149, 152, 152, 160, 162, 174, 174, 175, 176, 178, 180, 181, 195, 197, 203, 208, 211, 216, 217, 218, 222, 224, 237, 240, 241, 252, 252, 257, 294, 295]}, "(0, 0, ζ)": {"ζ = 0": [0, 0, 0, 95, 95, 113, 113, 117, 117, 127, 127, 128, 132, 137, 148, 148, 150, 152, 152, 152, 152, 165, 168, 168, 170, 170, 173, 178, 178, 183, 196, 196, 206, 210, 217, 217, 225, 225, 232, 232, 234, 240, 240, 246, 249, 249, 289, 298], "ζ = 1/4*": [50, 50, 80, 106, 106, 112, 112, 117, 117, 121, 132, 132, 133, 133, 140, 140, 143, 146, 151, 154, 154, 157, 157, 168, 168, 175, 176, 177, 178, 178, 194, 194, 205, 210, 210, 210, 230, 230, 230, 236, 236, 241, 241, 248, 248, 250, 265, 279], "ζ = 1/2": [91, 91, 91, 91, 119, 119, 126, 126, 126, 126, 131, 131, 131, 131, 132, 132, 147, 147, 147, 147, 147, 147, 152, 152, 172, 172, 172, 172, 199, 199, 200, 200, 200, 200, 201, 201, 217, 217, 236, 236, 236, 236, 245, 245, 245, 245, 258, 258]}}, "density_of_states": {"bin_width_cm-1": 20, "percent_of_modes": [0, 0, 1, 2, 4, 11, 13, 15, 12, 9, 11, 8, 11, 1, 2]}, "mean_frequency_cm-1": 172, "mean_frequency_by_element_cm-1": {"Zr": 167, "Ge": 179}, "debye_temperature_of_the_mean_frequency_K": 329, "widest_gap_cm-1": 0, "zero_point_energy_meV_per_atom": 31.9, "vibrational_free_energy_meV_per_atom": {"50 K": 32, "100 K": 29, "200 K": 12, "298 K": -16, "600 K": -145, "1000 K": -375}, "vibrational_entropy_J_per_K_mol_atoms": {"50 K": 2.1, "100 K": 9.5, "200 K": 22.7, "298 K": 31.7, "600 K": 48.6, "1000 K": 61.2}, "isochoric_heat_capacity_J_per_K_mol_atoms": {"50 K": 5.8, "100 K": 15.4, "200 K": 21.8, "298 K": 23.5, "600 K": 24.6, "1000 K": 24.8}, "isochoric_specific_heat_at_298_K_J_per_g_K": 0.278, "mean_on_site_force_constant_N_per_m": {"Zr": 166, "Ge": 149}, "rms_displacement_along_one_axis_at_298_K_Å": {"Zr": 0.066, "Ge": 0.069}, "rms_displacement_along_one_axis_at_0_K_Å": {"Zr": 0.035, "Ge": 0.038}, "rms_displacement_by_axis_at_298_K_Å": {"Zr": {"c": 0.069, "perpendicular to c": 0.064}, "Ge": {"c": 0.078, "perpendicular to c": 0.065}}}, "ground_state": {"method": "r²SCAN", "program": "dft", "energy_above_hull_meV_per_atom": 0, "magnetic_order": "none"}, "notes_on_the_results": {"notes": ["The zone's boundary is listed only where a wave doubles the cell. The softest mode there has 63% of its kinetic energy on Zr and 37% on Ge, and moves the atoms mostly along c.", "The spectrum has no gap wider than 6 cm⁻¹."]}, "run_times": {"this_property": ["r²SCAN single point (16 atoms, 288 k-points): 41 s on 4 vCPUs (AMD EPYC).", "r²SCAN single point, 24 runs: from 31 s (16 atoms, 288 k-points) to 3.8 min (32 atoms, 144 k-points) on 16 vCPUs, summing to 58 min.", "phonopy, phonon spectrum and thermal properties from given force constants (16 atoms): 2 s on 4 vCPUs (Intel Xeon).", "phonopy, phonon density of states from given force constants (16 atoms): 1 s on 4 vCPUs (Intel Xeon).", "phonopy, phonon dispersion from given force constants (16 atoms): 1 s on 4 vCPUs (Intel Xeon).", "Together these used 16 vCPU-hours."]}}